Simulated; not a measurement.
{"formula": "HfTi3Al2", "space_group": "P-3m1", "property": "optical response and colour of a metal", "method": {"name": "r²SCAN", "program": "dft", "known_error": "In our tests on 21 metals, its reflectance near 633 nm missed the measured one by 4 percentage points in the median, but by 19 to 28 in copper, TiN and AuAl₂, and in an earlier test by 38 in VN."}, "notes": ["The spectrum is that of independent particles, without local fields or spin–orbit coupling. The free electrons' damping isn't calculated, but taken as 0.1 eV. The transitions between bands are smeared by 0.1 eV, and their lifetimes, which would smooth peaks and dips, are left out.", "A reflectance is a flat surface's at normal incidence, and the colour is that of its mirror reflection in daylight. They and ε are means over polarisations. The film is free-standing and has that mean ε, and the sunlight is AM1.5G. The sphere is far smaller than the wavelength, and a value for a range is a mean over photon energy.", "The lowest plasmon is taken as the first energy at which ε₁ rises through zero with an ε₂ under 2, or under 5 if that zero is sharp. The strongest peak of energy loss can lie far higher. Over 8 eV ε₁ often grazes zero, so the plasmon can be many eV wide, and another zero could have counted. Its energy hasn't been tested against measurement."], "structure": {"cell": {"a": 4.599, "c": 5.66}, "sites": [["Hf", "1a", 0, 0, 0], ["Ti", "1b", 0, 0, 0.5], ["Ti", "2d", "1/3", "2/3", 0.2584], ["Al", "2d", "1/3", "2/3", 0.7489]], "relaxed_in": "r²SCAN", "starting_structure": "a calculated one from the Alexandria database"}, "values": {"unscreened_plasma_energy_of_free_electrons_eV": 3.33, "least_unscreened_plasma_energy_over_polarisations_eV": 3.03, "polarisation_of_plasmon_and_onset": "along c", "lowest_plasmon_eV": 16.65, "interband_onset_eV": null, "reflectance_percent": {"450 nm": 53, "550 nm": 53, "633 nm": 52, "650 nm": 52}, "permittivity_at_633_nm": {"ε1": 5.5, "ε2": 22}, "interband_ε2": {"0.5 eV": 23, "0.75 eV": 19, "1 eV": 28, "1.25 eV": 27, "1.5 eV": 26, "2 eV": 22, "3 eV": 16, "5 eV": 6.4}, "colour_CIELAB": {"L*": 78, "a*": 0, "b*": 0, "C*": 1}, "sunlight_absorbed_by_an_opaque_piece_percent": 46, "daylight_through_a_10_nm_film_percent": 21, "width_of_hyperbolic_range_eV": 0.0, "absorption_of_a_small_sphere_in_water_um2_per_um3": {"400 to 700 nm": 13, "700 to 1350 nm": 4.5}, "mean_interband_ε2_from_800_to_2500_nm": 25}, "ground_state": {"method": "r²SCAN", "program": "dft", "energy_above_hull_meV_per_atom": 31, "magnetic_order": "none"}, "notes_on_the_results": {"notes": ["The free electrons' plasma energy is 3.33 eV (3.0 across c and 3.9 along c). The plasmon is given for light polarised along c, where the crystal conducts best. That polarisation's ε₁ first rises through zero at 0.77 eV, but with an ε₂ of 12 that is too damped to count as a plasmon. The lowest zero that is sharp, or has little loss, is the plasmon at 16.65 eV.", "Up to 8 eV, the mean ε₂ of the transitions between bands has local peaks of 29 at 1.1 eV and 8.1 at 6.7 eV. For light polarised along c, the ε₂ of the transitions between bands is already over 1 at 0.3 eV, the lowest energy that is looked at, so no onset is given. A clear window, in which it stays under 1 just above the plasmon, is looked for only where the plasmon lies under 5 eV.", "At 633 nm, depending on the polarisation, it reflects 54% across c and 48% along c, a contrast of 6 points.", "The absorption of a small sphere of it in water has no strong, clear peak between 0.5 and 5 eV, but rises to 76 μm² per μm³ by 5 eV. The sphere's plasmon needs ε₁ near −3.5 and a small ε₂.", "From 5.26 eV to 6.51 eV, ε₁ is negative for one polarisation and positive for another, and that is the widest of several such stretches. But to count as hyperbolic it has to be larger in size than ε₂ in both, and no such range is 0.05 eV wide. Within that stretch it comes nearest at 5.73 eV, where ε is 1.7 + 5.8i across c and −1.8 + 6.0i along c."]}, "run_times": {"this_property": ["r²SCAN single point with independent-particle optics (6 atoms, 800 k-points, 87 bands, k·p interpolation between the k-points): 50 s on 4 vCPUs (AMD EPYC)."]}}